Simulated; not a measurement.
{"material": "amorphous ZnSnO₃", "defect": "Ga in place of Zn", "method": "These results are calculated by density functional theory, in the hybrid HSE06 unless a key names another functional. The film is modelled by 6 periodic cells, with no surface, which were chosen from 8 for a low energy and a wide gap. First the learned potential PET-MAD-S 1.6 quenched them from the melt at about 60 K/ps, with springs to keep hot anions from pairing. r²SCAN then aged each by keeping whichever of over 100 local disturbances lowered it, and r²SCAN+rVV10 relaxed it to zero stress. Plain r²SCAN then relaxed its atoms once more. Each site is a random Zn atom of a cell. The film only relaxes about the defect, and isn't melted or annealed with it, so an impurity that was there during growth may be bonded otherwise. Our plane-wave PAW DFT code relaxed each charge at fixed volume and spin, first in r²SCAN (500 eV) from distorted starts and from the neighbouring charges' structures, and then in HSE06 (450 eV) from the best of those, at the k-point (¼, ¼, ¼), with Γ too for the band edges. Spin–orbit coupling and zero-point motion are left out. Charged cells have Kumagai and Oba's correction, and vertical levels that of Gake et al., both in our own code, with the film's dielectric constants from perturbation theory in r²SCAN, at Γ in one to three of its cells.", "known_error": "In our tests, mostly on vacancies, H and main-group guests in oxides and nitrides, a site's thermodynamic level in HSE06 moved by 0.05 eV in VASP at the same structures (root mean square), by 0.2 in a cell four times as large, and by 0.2 with 60% more starts, which moved a mean of six sites by 0.1. Most hardly moved, and a few by 1 eV or more. Those starts moved HSE06's vertical levels by 0.4 eV, and formation energies in both HSE06 and r²SCAN by 0.2, apart from two sites in Si₃N₄. Where we compared them, HSE06's gaps of such cells lay from about 1.5 eV under measured ones (SiO₂ and AlN) to about 1 over (Nb₂O₅), so whether a level near an edge is in a real film's gap isn't settled.", "check_against_measurements": "In HSE06, eleven vertical levels in amorphous oxides were 0.9 eV from measured absorption, photoemission and detrapping energies (root mean square), which misses our bar of 0.6, though an absorption also has the attraction that these leave out. The error in a change was 1.2 eV, against 2.1 for predicting none. HSE06's thermodynamic levels in two silicate glasses failed against redox potentials in melts: under 80% of pairs were in order, and changes were worse than predicting none. A melt compensates each charge and these cells don't, and the errors follow the defect's charge, by about 1 eV for each unit.", "definitions": "A level is the Fermi level at which two relaxed charges are equal in energy, whatever barrier lies between them. A vertical level keeps the atoms of its first charge, and has no attraction between electron and hole. Each method's edges are its own highest filled and lowest empty levels of the same cell with nothing added. They can be tail states, and they and the film's own traps can lie on the miscoordinated atoms that a fast quench leaves. U is the level at which a charge gains an electron less that at which it loses one. It is given only at sites where every carrier is on or beside the defect, and the spin on the Ga changes in both steps with no bond between anions made or broken, so its mean needn't be the difference of the mean levels. A carrier counts as spread if under about half of it lies in a sphere of 15 atoms' volume. So small a cell can't hold a shallow, hydrogen-like state. A state with no unpaired electron is spin-restricted. Each method has its own state of each charge, which is the lowest that it found, except that one with a spread carrier has to be 0.7 eV lower to count, and one with a carrier trapped elsewhere 0.5 eV. Charges that weren't tried can be lower, as the film itself can trap further carriers. A bond is any contact within 0.45 Å of the covalent radii's sum that no third atom bridges at over 80°. Formation energies have the Fermi level at the method's own valence edge, and exchange atoms with α-Ga and hcp Zn. They leave out what the glass itself gained, where undoing the defect shows a gain. If the Ga held all the change, its formal valence would be the charge plus 2. An atom's spin or share is that in its Voronoi cell.", "charges_tried": ["+1", "0", "−1"], "site": "4 of 6", "place_angstrom": [9.17, 6.95, 3.56], "bonds_of_the_Zn_that_was_there_in_r2scan": "O at 1.97, O at 2.07, O at 2.07, O at 2.08, O at 2.22 Å", "the_host_cells_atoms_by_number_of_bonds_in_r2scan": {"O": {"2": 1, "3": 41, "4": 21}, "Sn": {"5": 6, "6": 15}, "Zn": {"3": 2, "4": 13, "5": 5, "6": 1}}, "structure_before_relaxing_made_from_the_r2scan_host": {"lattice_angstrom": [[10.878, 0.006, -0.156], [0.005, 10.866, -0.196], [-0.155, -0.196, 11.021]], "positions_angstrom": {"O1": [0.79, 6.66, 10.83], "O2": [1.73, 5.79, 3.19], "O3": [7.21, 0.14, 10.57], "O4": [5.81, 7.88, 1.13], "O5": [3.27, 4.72, 0.95], "O6": [8.1, 3.41, 1.06], "O7": [7.41, 4.2, 3.84], "O8": [0.83, 9.95, 6.44], "O9": [6.06, 5.36, 0.5], "O10": [10.7, 8.04, 2.7], "O11": [5.82, 1.5, 4.81], "O12": [10.4, 9.46, -0.04], "O13": [7.5, 3.48, 9.47], "O14": [6.75, 4.44, 6.76], "O15": [9.87, 5.52, 4.72], "O16": [2.96, 7.8, 2.01], "O17": [8.99, 9.56, 7.73], "O18": [9.81, 4.6, 7.81], "O19": [7.84, 8.43, 10.53], "O20": [10.19, 10.76, 4.23], "O21": [3.3, 8.38, 7.54], "O22": [1.54, 9.89, 9.2], "O23": [3.86, 0.44, 8.86], "O24": [8.97, 5.85, 9.97], "O25": [3.76, -0.02, 6.11], "O26": [9.73, 0.83, 9.32], "O27": [2.49, 2.2, 0.4], "O28": [3.95, 6.12, 5.53], "O29": [7.35, 7.23, 4.54], "O30": [10.14, 4.3, 2.32], "O31": [4.91, 6.12, 2.88], "O32": [1.84, 1.92, 5.36], "O33": [6.5, 1.12, 7.86], "O34": [8.63, 6.58, 1.6], "O35": [1.5, 3.01, 2.9], "O36": [5.41, 2.82, 1.73], "O37": [4.01, 3.56, 3.97], "O38": [3.8, 2.98, 6.84], "O39": [7.75, 9.29, 2.17], "O40": [5.23, 10.65, 1.62], "O41": [3.5, 1.09, 3.16], "O42": [1.72, 4.1, 8.83], "O43": [4.67, 3.0, 9.84], "O44": [4.52, 8.79, 3.88], "O45": [7.25, 10.03, 5.17], "O46": [1.22, 1.34, 7.93], "O47": [6.4, 6.35, 9.11], "O48": [6.02, 8.67, 7.16], "O49": [8.35, 6.66, 7.02], "O50": [9.0, 1.54, 6.76], "O51": [5.23, 9.17, 9.79], "O52": [10.28, 2.73, 4.35], "O53": [3.89, 5.8, 8.02], "O54": [3.52, 7.13, 10.26], "O55": [10.76, 1.19, 1.8], "O56": [1.66, 10.2, 3.4], "O57": [9.75, 8.15, 5.33], "O58": [1.45, 4.71, 5.99], "O59": [1.88, 7.72, 5.15], "O60": [2.55, 10.08, 0.68], "O61": [0.76, 6.72, 7.92], "O62": [7.9, 1.26, 2.95], "O63": [10.71, 3.93, 10.73], "Sn64": [6.34, 3.48, 0.01], "Sn65": [9.3, 4.96, 0.64], "Sn66": [7.91, 8.45, 6.25], "Sn67": [0.55, 4.47, 4.11], "Sn68": [7.85, 5.16, 8.32], "Sn69": [3.32, 6.93, 3.86], "Sn70": [8.88, 9.98, 9.74], "Sn71": [2.45, 6.61, 6.84], "Sn72": [6.51, 9.68, 0.46], "Sn73": [4.84, 7.52, 8.68], "Sn74": [3.37, 2.98, 2.11], "Sn75": [4.36, 6.45, 0.9], "Sn76": [10.35, 0.28, 7.44], "Sn77": [3.89, 1.79, 5.08], "Sn78": [1.74, 3.07, 7.1], "Sn79": [3.5, 9.91, 2.43], "Sn80": [8.72, 3.0, 3.04], "Sn81": [0.16, 5.34, 9.41], "Sn82": [0.42, 9.03, 4.6], "Sn83": [2.56, 10.3, 7.49], "Sn84": [0.66, 1.23, 3.84], "Zn85": [7.7, 5.4, 5.32], "Zn86": [4.86, 2.05, 8.22], "Zn87": [1.83, 8.23, 10.15], "Zn88": [8.21, 1.94, 8.58], "Zn89": [8.4, 10.45, 3.55], "Zn90": [10.22, 6.28, 6.47], "Zn91": [2.9, 3.63, 10.24], "Zn92": [9.32, 8.44, 1.23], "Zn93": [4.89, 4.78, 6.7], "Zn94": [0.6, 2.69, 0.96], "Zn95": [7.25, 1.08, 6.02], "Zn96": [5.64, 4.38, 3.31], "Zn97": [5.23, 9.6, 5.56], "Zn98": [7.25, 6.86, -0.06], "Zn99": [0.74, 10.53, 1.01], "Zn100": [2.76, 0.31, 10.47], "Zn101": [5.98, 1.25, 2.86], "Zn102": [1.1, 6.97, 1.72], "Zn103": [6.34, 7.88, 3.04], "Zn104": [5.85, 10.46, 8.57], "Ga105": [9.17, 6.95, 3.56]}}, "gap_in_hse06_ev": 2.5, "gap_in_r2scan_ev": 1.29, "levels": [{"charges": "+1/0", "above_valence_edge_in_hse06_ev": null, "below_conduction_edge_in_hse06_ev": null, "notes_on_hse06": ["Here there is no value, as a carrier is spread over the cell at charge 0."]}, {"charges": "0/−1", "above_valence_edge_in_hse06_ev": null, "below_conduction_edge_in_hse06_ev": null, "notes_on_hse06": ["Here there is no value, as a carrier is spread over the cell at charge 0 and −1."]}], "states_in_hse06": [{"charge": "+1", "unpaired_electrons": 0, "lowest_of_the_charges_tried_at_fermi_levels": "throughout the gap", "formation_energy_in_r2scan_ev": -2.32, "correction_included_in_hse06_ev": 0.15, "bonds_of_the_added_Ga": "O at 1.87, O at 1.94, O at 1.96, O at 1.97, O at 2.02 Å", "unpaired_electrons_tried_in_either_method": [0], "starts": {"HSE06": 1, "r²SCAN": 6}, "largest_force_ev_per_angstrom": 0.021, "relaxed_positions_of_atoms_that_moved_over_0.15_angstrom": {"O29": [7.47, 7.19, 4.42], "O34": [8.75, 6.57, 1.78], "Zn90": [10.21, 6.11, 6.48]}}, {"charge": "0", "unpaired_electrons": 1, "carriers": "some spread over the cell", "bonds_of_the_added_Ga": "O at 1.87, O at 1.94, O at 1.96, O at 1.97, O at 2.02 Å", "atoms_with_most_spin": [{"atom": "Sn78", "spin": 0.05, "from_the_added_atom_angstrom": 6.2, "bonds": "O at 1.98, O at 2.01, O at 2.02, O at 2.07, O at 2.10 Å"}], "unpaired_electrons_tried_in_either_method": [1], "starts": {"HSE06": 2, "r²SCAN": 11}, "largest_force_ev_per_angstrom": 0.017, "relaxed_positions_of_atoms_that_moved_over_0.15_angstrom": {"O29": [7.46, 7.19, 4.42], "O34": [8.73, 6.58, 1.78], "Zn90": [10.21, 6.12, 6.49]}}, {"charge": "−1", "unpaired_electrons": 0, "carriers": "some spread over the cell", "bonds_of_the_added_Ga": "O at 1.87, O at 1.94, O at 1.96, O at 1.97, O at 2.02 Å", "other_minima": [{"uncorrected_energy_over_this_in_hse06_ev": 0.62, "unpaired_electrons": 2}], "unpaired_electrons_tried_in_either_method": [0, 2], "starts": {"HSE06": 2, "r²SCAN": 20}, "largest_force_ev_per_angstrom": 0.016, "relaxed_positions_of_atoms_that_moved_over_0.15_angstrom": {"O29": [7.46, 7.2, 4.43], "O34": [8.71, 6.58, 1.79], "Zn90": [10.22, 6.13, 6.5]}}]}